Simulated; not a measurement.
{"formula": "Tl2HfSb2O6", "space_group": "C2/m", "property": "Mössbauer parameters", "of": {"nucleus": "121Sb"}, "method": {"name": "r²SCAN+rVV10", "program": "dft", "known_error": "In our tests its isomer shifts missed 16 measured ones by 0.5 mm/s on average, and its quadrupole couplings missed 83 measured ones of various elements, three of them Sb's, by 10% in the median."}, "notes": ["The parameters are for atoms at rest. Velocities are for the γ ray of 37.13 keV. The coupling is eQVzz, for the ground level's tabulated quadrupole moment Q of −543 mb (Stone, IAEA, INDC(NDS)-0833, 2021).", "The isomer shift is against InSb, from the density at the nucleus by a straight line that is fitted to the measured shifts of 16 sites. In our tests that line put InSb itself at +0.47 mm/s, and not at zero. How well it ranks similar crystals hasn't been tested.", "Spin–orbit coupling is left out, which can move the gradients at and beside Tl, Hf and Sb. In our tests it moved some heavy elements' by next to nothing, and Bi's in Bi₂Se₃ by over half."], "caution": "The crystal's structure or ground state is in some doubt; see the notes after the results.", "values": {"sites": {"Sb": {"isomer_shift_mm_per_s": -0.74, "quadrupole_coupling_mm_per_s": 12.15, "Vzz_1e21_V_per_m2": -27.7, "asymmetry": 0.18, "Vzz_axis": "at 65° to its shortest bond (to O)"}}}, "structure": {"cell": {"a": 9.339, "b": 5.896, "c": 7.309, "beta": 108.29}, "sites": [["Tl", "4i", 0.2229, 0, 0.6612], ["Hf", "2a", 0, 0, 0], ["Sb", "4i", 0.4013, 0, 0.2514], ["O", "4i", 0.2278, 0, 0.0204], ["O", "8j", -0.0292, 0.2568, 0.7935]], "relaxed_in": "r²SCAN+rVV10", "starting_structure": "a calculated one from the Alexandria database"}, "ground_state": {"method": "r²SCAN+rVV10", "program": "dft", "energy_above_hull_meV_per_atom": 88, "magnetic_order": "none"}, "notes_on_the_results": {"notes": ["By Löwdin's projections, Sb's valence shell holds 1.49 s and 2.04 p electrons, of which the p orbital along the axis of Vzz holds 0.88 electrons, and the two across it 0.58 each on average. These counts move charge from anions to cations, so they compare only between sites with like neighbours, and to about 0.03 electron. In our tests such counts followed large changes of a gradient, but not always those of about 10%. In a few test crystals an s electron was worth about −19 mm/s of shift, and a p electron +1.", "The remaining notes are on the crystal's structure and ground state.", "The crystal's relaxation moved far from the starting structure.", "At its size, the gap in r²SCAN+rVV10 is typically 20 to 40% too narrow, by our tests, and can be under half the real one."]}, "run_times": {"this_property": ["r²SCAN+rVV10 single point with electric field gradients (11 atoms, 192 k-points): 12 s on 16 vCPUs (AMD EPYC).", "r²SCAN+rVV10 single point (11 atoms, 192 k-points): 8 s on 16 vCPUs (Intel Xeon).", "Together these used 5.3 vCPU-minutes."]}}